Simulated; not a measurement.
{"fragment": "N(CH3)2", "formula": "C2H6N", "covered_by": "Al*, 24 in the cell, or 17.2 a nm²", "face": "Al₃Ta(110)", "about": "Part of a network of reactions for the thermal atomic layer deposition of Al3Ta on itself. The slab was cut from the crystal at rev-vdW-DF2's lattice (a = 3.846, c = 8.550 Å), and is 8.1 Å thick, with its lowest 57% of atoms held and Al outermost. In rev-vdW-DF2 it had the lowest surface energy of 23 endings of 9 low-index faces that aren't polar, each in its smallest cell, at chemical potentials midway between those of the film's equilibria with its two neighbouring solids. In rev-vdW-DF2's tests of this slab with Cl, CO and an adatom, a finer k-mesh than the energies' moved an energy of adsorption by up to 0.01 eV (0.7%), a wider cell (where the site was the same) by 0.01 eV (0.6%), and more held layers by 0.04 eV (2.3%), where the percentages are of those energies' mean size.", "method": "Plane-wave PAW DFT in our DFT code. rev-vdW-DF2 made the structures and vibrations, from starts that learned potentials proposed, and r²SCAN+rVV10, optB88-vdW and RPBE are single points on those structures. optB88-vdW is close kin to rev-vdW-DF2, so their agreement shows little. RPBE has no dispersion, so it binds large fragments too weakly, to the slab and to each other. A star marks what is adsorbed. Energies are electronic, with no zero-point energy unless they say so. PET-MAD ran with D3 dispersion. The slab is Al66Ta18, with its lowest 48 atoms held, in a cell of 1.40 nm² by 27.5 Å, with a dipole correction. Its k-mesh is 2×2 shifted for structures and 3×3 for energies, which are extrapolated from a Gaussian smearing of 0.2 eV. Each energy had a search for lower electronic states. rev-vdW-DF2's also tested for a magnet, and the other methods have spin only where it found one. In a bond or a structure the slab's atoms are marked (s) and the layer's (l), and z is from the slab's highest atom under the layer alone. Atoms count as bonded within 1.22 times the sum of their covalent radii plus 0.1 Å, and hollows of different stacking aren't told apart. Wavenumbers are with the slab held still, so by the reduced mass the stretch of a bond to one of its atoms is too low, by up to about half where that atom is much the lighter. The layer is held still too, so the stretch of a heavy atom's bond to one of its light atoms can be several times too low. The layer serves as the surface. Its atoms stay near their places in the lowest arrangement found in which all touch the slab, and none of the slab's moves by over about 1.8 Å. Each energy is taken against that layer alone. Whatever the equation names is added to the whole layer. Whether such a layer would form, or last at a process's temperature, isn't tested here.", "the_layer_alone_in_rev-vdW-DF2": {"copies_by_their_bonds": {"Al to 1 Al": 12, "Al to 5 Al": 6, "Al to 4 Al and 1 Ta": 6}, "contacts_of_bonding_length_between_copies": {"Al–Al": 72}}, "known_errors": ["Against 9 binding energies of H, O and small molecules on Ru, Rh and Ir, derived from measurements, the mean absolute error was 0.33 eV (29% of the mean size) in rev-vdW-DF2, 0.49 (43%) in r²SCAN+rVV10, 0.33 (29%) in optB88-vdW and 0.29 (25%) in RPBE. In rev-vdW-DF2, all of them were too strong. RPBE's error is mostly that of NH₃ and two alkanes, which it binds too weakly or not at all. In rev-vdW-DF2, 7 differences between them of over 0.2 eV (0.61 on average) were 25% off, and 100% had the right sign. So rev-vdW-DF2 missed our pass mark (0.2 eV and 25%, with differences under 50% off and 85% right in sign). Trends between faces are barely tested. No measured case had a halogen, a precursor or a large ligand, or was on Mo or a compound.", "That check is of clean faces. Among spectators only two values were checked, water's binding among O on Ru and CO's barrier to burning among O on Rh (with 0.44 of a layer, against the measured 0.5), and the mean absolute error was 0.18 eV (20% of the mean size) in rev-vdW-DF2, 0.33 (37%) in r²SCAN+rVV10, 0.18 (21%) in optB88-vdW and 0.27 (30%) in RPBE. These are too few for a pass.", "A lower arrangement may exist. A fragment that is no step's reactant has seldom had such a start.", "Of 161 random states and tops on covered faces, a search twice as long from another seed found one lower by over 0.1 eV for 29 (18%), by 1.12 eV at most, and only a higher one for 25. It found one for 1 of the 2 that had none.", "In 14 random cases with no spin in the narrower cells, VASP's r²SCAN+rVV10 gave the saddles' heights over their two ends within 0.008 eV of this program's on average (1.0% of their mean size), and 0.04 eV at worst."], "search": "The learned potential PET-MAD relaxed 112 starts, and then 64 changes to the lowest. Another learned potential relaxed the lowest again, with more starts. DFT relaxed 2 of the proposed structures.", "reaction": "2 CH4(g) + NH3(g) → N(CH3)2* + 2.5 H2(g)", "its_energy_eV": {"covered": {"rev-vdW-DF2": 0.66, "r²SCAN+rVV10": 0.76, "optB88-vdW": 0.58, "RPBE": 1.77, "range": "1.19 eV, 126% of their mean size (0.18 eV without RPBE)", "signs": "agree"}, "clean": {"rev-vdW-DF2": 0.61, "r²SCAN+rVV10": 0.83, "optB88-vdW": 0.52, "RPBE": 1.62}}, "rise_from_the_clean_face_eV": {"rev-vdW-DF2": 0.05, "r²SCAN+rVV10": -0.07, "optB88-vdW": 0.06, "RPBE": 0.14, "range": "0.21 eV, of values near zero (0.13 eV without RPBE)", "signs": "differ"}, "in_rev-vdW-DF2": {"bonded": "N to 2 Al", "bonded_on_the_clean_face": "N to 2 Al", "bonds_to_the_slab_Å": {"N5–Al(l)": [2.0, 2.0]}, "own_bonds_Å": {"C1–H2": 1.1, "C1–H3": 1.1, "C1–H4": 1.1, "C1–N5": 1.49, "N5–C6": 1.49, "C6–H7": 1.1, "C6–H8": 1.1, "C6–H9": 1.1}, "bader_charge_e": -0.93, "bader_charges_e": {"C1": 0.27, "H2": 0.01, "H3": 0.01, "H4": 0.01, "N5": -1.53, "C6": 0.28, "H7": 0.01, "H8": 0.01, "H9": 0.01}, "work_function_eV": {"the_layer_alone": 4.35, "with_it": 3.92}, "wavenumbers_cm-1": "116 133 146 221 243 246 251 425 466 871 1005 1077 1082 1136 1195 1381 1408 1419 1432 1438 1448 2903 2905 2962 2969 2985 2992", "structure_Å": "C1 0.00 0.00 4.96; H2 -0.90 -0.02 5.60; H3 0.90 -0.01 5.60; H4 0.00 -0.91 4.34; N5 -0.01 1.22 4.11; C6 -0.01 2.40 5.01; H7 0.88 2.39 5.66; H8 -0.01 3.33 4.43; H9 -0.91 2.38 5.66; Al(l) -1.47 1.16 2.74; Al(l) 1.45 1.18 2.74"}, "run_times": ["a search for a fragment's layers with the learned potential PET-MAD (114 atoms): 2,377 s on 16 vCPUs (AMD EPYC).", "anneals by molecular dynamics, and relaxations with a learned potential, and not DFT (108 atoms): 143 s on one shared H100.", "relaxations with a learned potential, and not DFT, 2 runs (108 to 117 atoms): 1 to 27 s each on one shared H100.", "rev-vdW-DF2 relaxation of a slab in our DFT code, 4 runs (108 to 117 atoms): 69 to 194 s each on 16 vCPUs (AMD EPYC, Intel Xeon).", "rev-vdW-DF2 single point on a slab in our DFT code, with a search for lower electronic states, 4 runs (108 to 117 atoms): 64 to 701 s each on 16 vCPUs (AMD EPYC, Intel Xeon).", "a search for a fragment's poses with the learned potential PET-MAD (117 atoms): 775 s on 16 vCPUs (Intel Xeon).", "r²SCAN+rVV10 single point on a slab in our DFT code, with a search for lower electronic states, 2 runs (108 to 117 atoms): 146 to 339 s each on 16 vCPUs (AMD EPYC, Intel Xeon).", "optB88-vdW single point on a slab in our DFT code, with a search for lower electronic states, 2 runs (108 to 117 atoms): 74 to 131 s each on 16 vCPUs (Intel Xeon).", "RPBE single point on a slab in our DFT code, with a search for lower electronic states, 2 runs (108 to 117 atoms): 66 to 95 s each on 16 vCPUs (AMD EPYC, Intel Xeon).", "rev-vdW-DF2 force constants of an adsorbate by finite differences in our DFT code, 2 runs (117 atoms): 653 to 953 s each on 16 vCPUs (AMD EPYC, Intel Xeon)."]}